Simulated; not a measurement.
{"formula": "Ta2Ni2Ir", "space_group": "P4/mbm", "property": "electric field gradients and quadrupole couplings", "method": {"name": "r²SCAN", "program": "our DFT code", "known_error": "These runs use's own PAW data, which differ from the ground state's."}, "notes": ["The gradients are for atoms at rest. Vzz is the tensor's principal value of largest size. A coupling is the size of eQVzz/h, for the isotope's tabulated quadrupole moment Q (Stone, IAEA, INDC(NDS)-0833, 2021).", "Spin–orbit coupling is left out, which can move the gradients at and beside Ta and Ir. In our tests it moved some heavy elements' by next to nothing, and Bi's in Bi₂Se₃ by over half."], "caution": "Some of these results are doubtful; see the notes after them.", "values": {"sites": {"Ta": {"Vzz_1e21_V_per_m2": 4.63, "asymmetry": 0.96, "isotope": "181Ta", "quadrupole_coupling_size_MHz": 355, "highest_NQR_line_MHz": 68.5}, "Ni": {"Vzz_1e21_V_per_m2": 7.74, "asymmetry": 0.18, "isotope": "61Ni", "quadrupole_coupling_size_MHz": 30.3, "highest_NQR_line_MHz": 15.2}, "Ir": {"Vzz_1e21_V_per_m2": 24.6, "asymmetry": 0.0, "Vzz_axis": "along c", "isotope": "191Ir", "quadrupole_coupling_size_MHz": 485, "highest_NQR_line_MHz": 242}}}, "structure": {"cell": {"a": 6.708, "c": 3.107}, "sites": [["Ta", "4g", 0.1767, 0.6767, 0], ["Ni", "4h", 0.3759, 0.8759, 0.5], ["Ir", "2b", 0, 0, 0.5]], "relaxed_in": "r²SCAN", "starting_structure": "a calculated one from the Alexandria database"}, "ground_state": {"method": "r²SCAN", "program": "our DFT code", "energy_above_hull_meV_per_atom": 21, "magnetic_order": "none"}, "notes_on_the_results": {"notes": ["By Löwdin's projections in our DFT code, Ir's d orbitals hold 7.94 electrons, and dxy + dx²−y² − (dxz + dyz)/2 − dz² is +0.03, with z along the axis of Vzz. These counts move charge from anions to cations, so they compare only between sites with like neighbours, and to about 0.03 electron. A positive imbalance makes Vzz more positive, but uneven p orbitals, which aren't counted, often outweigh it.", "The gradient at Ir is less sure than the known error says.", "The gradient at Ni is less sure than the known error says. In our repeats of gradients over 0.3 × 10²¹ V/m² that passed our other checks, our DFT code's and VASP's sizes differed by over a quarter at 17 of 48 sites of Ni, against 4% of the sites of most other elements.", "At Ta and Ni, a coarser mesh of k-points may change the gradient by up to a quarter, or by 0.04 × 10²¹ V/m² where it is small.", "Where the asymmetry is near 1, Vzz's sign and axis say little."]}, "run_times": {"this_property": ["Our DFT code, r²SCAN single point with electric field gradients (10 atoms, 2,754 k-points): 2.1 min on 4 vCPUs (Intel Xeon).", "Our DFT code, r²SCAN single point with electric field gradients on a coarser k-mesh as a check (10 atoms, 1,280 k-points): 85 s on 4 vCPUs (Intel Xeon).", "Our DFT code, r²SCAN single point (10 atoms, 648 k-points): 32 s on 4 vCPUs (AMD EPYC).", "Together these used 16 vCPU-minutes."]}}